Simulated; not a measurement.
{"formula": "PbUTe2O8", "space_group": "P2_1/c", "property": "band gap", "method": {"name": "HSE06, without phonons or spin–orbit coupling, but for the values that name the coupling", "program": "dft", "known_error": "In our three tests on gaps that end in an empty f level, HSE06 without spin–orbit coupling lay 0 to 1.1 eV above the measured optical gap."}, "notes": ["HSE06's band edges were sought on its k-mesh, at points where the ground state's bands lie at or near their edges, and where its own levels pointed to a narrower gap. So a place that symmetry doesn't fix is usually taken from those bands, and is only rough.", "The change that spin–orbit coupling makes to the gap is from HSE06 made self-consistent with it.", "HSE06's band edges weren't searched for again with the coupling, so its gap with that may really be narrower.", "Coordinates of k are in the reciprocal axes of the conventional cell."], "caution": "The crystal's structure or ground state is in some doubt; see the notes after the results.", "values": {"band_gap_eV": 3.45, "gap_type": "indirect", "valence_top_at": "near k = (0.5, 0.37, 0)", "conduction_bottom_at": "Γ", "least_direct_gap_eV": 3.51, "least_direct_gap_at": "near k = (0.5, 0.37, 0)", "band_gap_with_spin_orbit_eV": 3.27, "least_direct_gap_with_spin_orbit_eV": 3.34}, "structure": {"cell": {"a": 7.707, "b": 7.021, "c": 13.679, "beta": 94.07}, "sites": [["Pb", "4e", 0.0635, 0.1342, 0.3219], ["U", "4e", 0.4503, 0.6531, 0.6911], ["Te", "4e", 0.1479, 0.6854, 0.4529], ["Te", "4e", 0.3143, 0.1621, 0.574], ["O", "4e", 0.0227, 0.1754, 0.9557], ["O", "4e", 0.1112, 0.1506, 0.6407], ["O", "4e", 0.2103, 0.5497, 0.9655], ["O", "4e", 0.2302, 0.6697, 0.7383], ["O", "4e", 0.3345, 0.6103, 0.5421], ["O", "4e", 0.3286, 0.1435, 0.8513], ["O", "4e", 0.4294, 0.169, 0.1799], ["O", "4e", 0.4348, 0.5308, 0.1501]], "relaxed_in": "r²SCAN+rVV10", "starting_structure": "a measured one from the Crystallography Open Database"}, "ground_state": {"method": "r²SCAN+rVV10", "program": "dft", "energy_above_hull_meV_per_atom": 0, "band_gap_eV": 2.11, "band_gap_with_spin_orbit_eV": 1.92, "magnetic_order": "none"}, "notes_on_the_results": {"notes": ["The remaining notes are on the crystal's structure and ground state.", "The ground state's band edges weren't searched for again with spin–orbit coupling, so its gap with that may be too wide."]}, "run_times": {"this_property": ["HSE06 single point with band energies, 2 runs (48 atoms): 3.5 min (9 k-points, bands at 3 k-points) and 11 min (18 k-points, bands at 8 k-points) on 32 vCPUs.", "HSE06+SOC single point with band energies (48 atoms, 9 k-points, bands at 3 k-points): 18 min on 32 vCPUs (AMD EPYC).", "Together these used 17 vCPU-hours."]}}